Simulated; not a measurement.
{"formula": "Ti3In", "space_group": "Pm-3m", "property": "magnetocrystalline anisotropy and orbital moments", "method": {"name": "r²SCAN with spin–orbit coupling, by second variation with a local stand-in for r²SCAN's exchange–correlation kernel in the spins' response", "program": "dft", "known_error": "We haven't tested its orbital moments against measurements."}, "notes": ["Orbital moments are means over a site's atoms, within atomic spheres, in second variation, and positive where parallel to the atom's spin.", "The finest k-mesh has 500 points, with 53 empty bands and a smearing of 0.1 eV.", "The remaining notes are on the crystal's structure and ground state.", "r²SCAN can give a metal moments that are too large, or that the real one lacks, and can choose the wrong order."], "values": {"anisotropy_constant_MJ_per_m3": null, "spin_magnetisation_T": 0.73, "orbital_moments_μB": {"spins along a": {"Ti": -0.015}}}, "structure": {"cell": {"a": 4.213}, "sites": [["Ti", "3c", 0, 0.5, 0.5], ["In", "1a", 0, 0, 0]], "relaxed_in": "r²SCAN", "starting_structure": "a calculated one from the Open Quantum Materials Database"}, "ground_state": {"method": "r²SCAN", "program": "dft", "energy_above_hull_meV_per_atom": 0, "magnetic_order": "ferromagnetic"}, "notes_on_the_results": {"notes": ["Spin–orbit coupling is added to the collinear state by second variation. In r²SCAN the spin moments within atomic spheres are Ti 1.27, In −0.07 μB.", "The crystal and its order are cubic, so to second order in the coupling no direction is favoured. The fourth-order constant that is left isn't calculated. In a metal it is usually some hundredths of a MJ/m³, but can be much more where an atom has a large orbital moment."]}, "run_times": {"this_property": ["r²SCAN single point with force-theorem magnetic anisotropy (4 atoms, 500 k-points, spin-polarised): 16 s on 4 vCPUs (AMD EPYC)."]}}